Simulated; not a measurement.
{"formula": "La3Mg3In8", "space_group": "Immm", "property": "electric field gradients and quadrupole couplings", "method": {"name": "r²SCAN", "program": "dft", "known_error": "In our tests on 74 crystals, 83 quadrupole couplings of various elements lay typically 10% from the measured ones, and within 25% four times in five, though small ones can be far off."}, "notes": ["The gradients are for atoms at rest. Vzz is the tensor's principal value of largest size. A coupling is the size of eQVzz/h, for the isotope's tabulated quadrupole moment Q (Stone, IAEA, INDC(NDS)-0833, 2021). A site's number counts its element's sites in the structure's order.", "Spin–orbit coupling is left out, which can move the gradients at and beside In. In our tests it moved some heavy elements' by next to nothing, and Bi's in Bi₂Se₃ by over half."], "caution": "Some of these results are doubtful; see the notes after them.", "structure": {"cell": {"a": 4.763, "b": 10.773, "c": 14.348}, "sites": [["La", "2a", 0, 0, 0], ["La", "4i", 0, 0, 0.2989], ["Mg", "2d", 0.5, 0, 0.5], ["Mg", "4h", 0, 0.1913, 0.5], ["In", "8l", 0, 0.2884, 0.1386], ["In", "8l", 0, 0.3668, 0.3452]], "relaxed_in": "r²SCAN", "starting_structure": "a calculated one from the Alexandria database"}, "values": {"sites": {"La1": {"Vzz_1e21_V_per_m2": 2.68, "asymmetry": 0.11, "isotope": "139La", "quadrupole_coupling_size_MHz": 13.4, "highest_NQR_line_MHz": 2.86}, "La2": {"Vzz_1e21_V_per_m2": 3.48, "asymmetry": 0.68, "isotope": "139La", "quadrupole_coupling_size_MHz": 17.3, "highest_NQR_line_MHz": 3.53}, "Mg1": {"Vzz_1e21_V_per_m2": -0.27, "asymmetry": 0.58, "isotope": "25Mg", "quadrupole_coupling_size_MHz": 1.3, "highest_NQR_line_MHz": 0.368}, "Mg2": {"Vzz_1e21_V_per_m2": 0.46, "asymmetry": 0.88, "isotope": "25Mg", "quadrupole_coupling_size_MHz": 2.21, "highest_NQR_line_MHz": 0.595}, "In1": {"Vzz_1e21_V_per_m2": 7.87, "asymmetry": 0.47, "Vzz_axis": "at 83° to its shortest bond (to In)", "isotope": "115In", "quadrupole_coupling_size_MHz": 147, "highest_NQR_line_MHz": 24.0}, "In2": {"Vzz_1e21_V_per_m2": 4.06, "asymmetry": 0.56, "Vzz_axis": "at 24° to its shortest bond (to In)", "isotope": "115In", "quadrupole_coupling_size_MHz": 75.9, "highest_NQR_line_MHz": 12.3}}}, "ground_state": {"method": "r²SCAN", "program": "dft", "energy_above_hull_meV_per_atom": 5, "magnetic_order": "none"}, "notes_on_the_results": {"notes": ["By Löwdin's projections, In1's p orbital along the axis of Vzz holds 0.78 electrons, and the two across it 0.85 each on average; In2's p orbital along the axis of Vzz holds 0.72 electrons, and the two across it 0.80 each on average. These counts move charge from anions to cations, so they compare only between sites with like neighbours, and to about 0.03 electron. In our tests an imbalance of under 0.2 electron followed the gradient poorly.", "At La1, La2, Mg1 and Mg2, a coarser mesh of k-points may change the gradient by up to a quarter, or by 0.04 × 10²¹ V/m² where it is small.", "Where the asymmetry is near 1, Vzz's sign and axis say little."]}, "run_times": {"this_property": ["r²SCAN single point with electric field gradients, 2 runs (14 atoms): 11 s (288 k-points) and 23 s (640 k-points) on 16 vCPUs (AMD EPYC).", "r²SCAN single point (14 atoms, 288 k-points): 26 s on 16 vCPUs (Intel Xeon).", "Together these used 16 vCPU-minutes."]}}